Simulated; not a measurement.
{"formula": "NiCu", "space_group": "P4/mmm", "property": "electron–phonon coupling and superconductivity", "method": {"name": "An attempt at harmonic phonons and their coupling to the electrons by linear response in r²SCAN, without spin–orbit coupling, and then at the isotropic Eliashberg equations, with an assumed μ* of 0.13, the conventional value (arXiv:cond-mat/9604124), which we take at the phonons' root mean square energy", "program": "dft", "known_error": "In our tests on 39 superconductors it gave 0.3 to 5.5 times the measured transition temperature, and typically 1.3 times, on 20 its λ was typically 1.5 times the value inferred from experiment, and a few metals that hardly superconduct, or don't, got transitions of up to 12 K."}, "caution": "Some of these results are doubtful; see the notes after them.", "values": {"electron_phonon_coupling_lambda": null, "superconducting_temperature_K": null}, "structure": {"cell": {"a": 2.484, "c": 3.531}, "sites": [["Ni", "1a", 0, 0, 0], ["Cu", "1d", 0.5, 0.5, 0.5]], "relaxed_in": "r²SCAN", "starting_structure": "an ordered model of a disordered alloy, made by putting other elements into a structure from the Materials Project or the Crystallography Open Database and relaxing it with the learned potential PET-OMat"}, "ground_state": {"method": "r²SCAN", "program": "dft", "energy_above_hull_meV_per_atom": 80, "magnetic_order": "ferromagnetic"}, "notes_on_the_results": {"notes": ["No value is given. The ground state has moments, which a run in PBEsol didn't keep, and this calculation is of the crystal without them.", "The run's numbers follow all the same. They may be far off.", "The DFT code relaxed the crystal again in r²SCAN, where its volume is 0.3% smaller. Linear response gave its harmonic phonons and their coupling to the electrons, on a mesh that stands for a supercell 12 Å wide. The electrons' smearing of 0.4 eV, with which the phonons were calculated, can hide a weak charge-density wave.", "Coupling: λ = 0.13, with 0.86 states per eV per atom at r²SCAN's Fermi level. The density of states is averaged over much less than 0.1 eV, and a mean over that range differs from it. The phonons that couple have a logarithmic mean of 19.2 meV and a root mean square of 21.6 meV, so λ⟨ω²⟩ = 63 meV². That product goes inversely as the mass of the atoms that move, so it weighs light atoms most, and compares the strength of scattering only between crystals of like masses. The highest phonon is 36.6 meV.", "Phonons under 20.2 meV give half of λ. By wavevector, the 33% of the zone that couples most strongly gives half. The three lowest of the 6 branches give 71%. By the atoms that move, Ni gives 0.07 and Cu gives 0.06.", "Transition: the isotropic Eliashberg equations give none down to 0.1 K with an assumed repulsion of μ* = 0.13, or even 0.10.", "The coupling makes the electrons 1 + λ = 1.13 times as heavy, and with that their heat capacity over the temperature is γ = 4.59 mJ/(mol K²) per formula unit. The bands alone give a plasma energy of E = 6.1 eV and a Fermi speed of v = 0.42 × 10⁶ m/s, in the mean over directions. With no isotropic transition, no gap, penetration depth or coherence length is given.", "With an eighth of the points on the mesh for the Fermi surface, λ comes out within 1%. The density of states on the mesh for the Fermi surface is 3% below the converged one, so λ is probably about as much too low. The phonons' own mesh wasn't refined.", "The remaining notes are on the crystal's structure and ground state.", "Another structure of this formula, one from the Materials Project in space group R-3m, lies 41 meV per atom below the crystal.", "DFT often gives a metal weak moments that the real one lacks, so this one's may not be real."]}, "run_times": {"this_property": ["r²SCAN single point (2 atoms, 392 k-points): 4 s on 4 vCPUs (AMD EPYC).", "r²SCAN relaxation, 2 runs (2 atoms): 9 s (3,920 k-points, 6 steps) and 14 s (9,386 k-points, 2 steps) on 4 vCPUs (AMD EPYC).", "r²SCAN DFPT electron–phonon coupling with its ground state, Boltzmann resistivity and Eliashberg equations (2 atoms, 1,728 k-points, 64-point q-mesh, 32,768-point fine k- and q-mesh): 25 min on 16 vCPUs (AMD EPYC).", "Together these used 6.7 vCPU-hours."]}}